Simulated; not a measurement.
{"formula": "CuBS2", "space_group": "I-42d", "property": "vacancy", "of": {"defect": "B vacancy", "ends_as": "Cu on B's site, 4.5 Å from a vacancy of Cu", "charge": 0}, "method": {"name": "r²SCAN supercell, relaxed in a fixed cell", "program": "dft", "known_error": "In 25 pure metals the vacancy's energy was 0.3 eV from the measured one on average and up to 1.1 eV off, and five vacancies other than O's in compounds with a gap were 0.2 to 1.1 eV too low; no alloy or metallic compound was checked, and of magnetic compounds only two oxides, whose O vacancies were 0.3 and 0.9 eV too high."}, "notes": ["It is in a supercell of 64 atoms that repeats every 10.0 Å.", "In the compound the chemical potential of B is at most its element's, and wherever it is lower, the vacancy costs less by as much.", "Only the neutral defect was calculated, though in a crystal with a gap a charged one may cost less.", "The remaining notes are on the crystal's structure and ground state.", "r²SCAN puts Cu's and Ag's filled d levels too high, so such a compound's gap is typically 0.6 to 1.1 eV too narrow, and can close."], "structure": {"cell": {"a": 4.988, "c": 9.042}, "sites": [["Cu", "4a", 0, 0, 0], ["B", "4b", 0, 0, 0.5], ["S", "8d", 0.303, 0.25, 0.125]], "relaxed_in": "r²SCAN", "starting_structure": "a calculated one from the Materials Project"}, "values": {"formation_energy_with_its_atom_put_in_its_element_eV": 1.47, "the_same_with_no_atom_moved_eV": 2.65, "element_as": "α-rhombohedral B (space group R-3m)", "change_of_net_moment_muB": null}, "ground_state": {"method": "r²SCAN", "program": "dft", "energy_above_hull_meV_per_atom": 0, "magnetic_order": "none"}, "notes_on_the_results": {"notes": ["Relaxing moves the nearest atoms: 4 S by 0.24 Å outwards on average. One Cu atom moves into the empty site and leaves its own, so the defect is an antisite, 4.5 Å from a vacancy of Cu. The distances that shorten by 0.4 Å or more, to under 3.6 Å, are 2 Cu–S from 3.74 to 2.18 Å, 2 Cu–S from 5.87 to 2.19 Å, 2 Cu–Cu from 7.23 to 3.43 Å, 4 Cu–Cu from 5.73 to 3.56 Å and 2 B–Cu from 7.23 to 3.46 Å.", "It has no moment in this cell, where both spins share an odd number of electrons equally, though a lone vacancy would have at least one unpaired. A state with another net moment lies within 0.01 eV of this one, so its moment is unsure. The crystal's gap in r²SCAN is 1.95 eV, and the vacancy leaves 3.0 empty states about 0.2 eV above the valence band.", "A learned potential (PET-OMat) gave DFT its first guess, and found no other low minimum by pushing the atoms around this vacancy. Two further starting structures for DFT had a new bond between two of the vacancy's anions. Those gave no clearly lower form. The potential also relaxed nearby atoms of other elements into the empty site. Only its lowest result was a further starting structure for DFT, with one Cu moved in from 4.5 Å away, though the nearest Cu lies at 3.4 Å. That led to the lowest form. No run began with a new bond between the anions around the site that the Cu left, which might lower the form with the moved Cu. A form with the site still empty could persist behind a barrier, which wasn't calculated. Such a search can miss a still lower form. Also relaxed: the same site from its first guess, 0.75 eV higher (its largest move is B's 0.09 Å); the same site from a starting structure with bonded anions, 1.82 eV higher (its largest move is S's 0.83 Å and its shortest new contact is S–S at 2.21 Å). That comparison is only on the relaxation's coarser k-points."]}, "run_times": {"this_property": ["The learned potential PET-OMat, relaxations of a supercell with a vacancy (63 atoms, 1 defect position): 44 s on 16 vCPUs (AMD EPYC).", "r²SCAN relaxation in a fixed cell, 6 runs (63 atoms, 9 k-points): from 20 s (5 steps) to 75 s (spin-polarised, 5 steps) on 16 vCPUs (AMD EPYC), summing to 5.0 min.", "r²SCAN relaxation in a fixed cell, 3 runs (9 k-points): from 2.4 min (63 atoms, 4 steps) to 3.2 min (63 atoms, spin-polarised, 3 steps) on 4 vCPUs (Intel Xeon), summing to 8.3 min.", "r²SCAN single point, 13 runs (63 atoms, spin-polarised): from 23 s (9 k-points) to 56 s (16 k-points) on 16 vCPUs (AMD EPYC), summing to 9.0 min.", "r²SCAN single point, 10 runs: from 5 s (8 atoms, 128 k-points) to 20 min (63 atoms, 16 k-points, spin-polarised) on 4 vCPUs, summing to 47 min.", "Together these used 7.6 vCPU-hours.", "Its runs, timed or not, include those on the perfect crystal, but not any shared ones behind its element's energy.", "Besides those, the learned potential PET-OMat, relaxations with an atom of another element moved into the empty site: 5 min on 16 vCPUs (AMD EPYC), for 64 vacancies at once."]}}